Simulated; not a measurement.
{"formula": "Sr3Zr2O7", "space_group": "I4/mmm", "property": "infrared spectrum", "method": {"name": "r²SCAN, from the harmonic vibrations at Γ and the Born charges", "program": "dft", "known_error": "In our tests of r²SCAN on 200 measured infrared and Raman lines of 41 crystals, half of the frequencies were within 1.6% and nine in ten within 7%, soft ones worst, but no intensity was compared with a measurement."}, "notes": ["By symmetry, the optical modes are 4A1g + B1g + 5Eg, seen in Raman spectra alone; 5A2u + 6Eu, seen in infrared spectra alone; and B2u, seen in neither.", "Only a few kinds of bond are examined in naming a mode's motion, so it may also stretch others.", "The lines are at their harmonic, transverse frequencies, and a negative one is imaginary. Stability away from Γ wasn't calculated. Intensities are areas, averaged over directions and for a mole of the formula as it's written. A relative one has the largest as 100, and is null where symmetry forbids the line. Brackets give the direction of the field that is absorbed. Only the main shares of the kinetic energy are given.", "The remaining notes are on the crystal's structure and ground state.", "The gap in r²SCAN is typically 20 to 30% too narrow, by our tests."], "caution": "Some of these results are doubtful; see the notes after them.", "values": {"infrared_active_lines": 11, "strongest_line_cm-1": null, "as_calculated_for_the_unstable_structure": {"strongest_line_cm-1": 577, "its_intensity_km_per_mol": 4082, "total_intensity_km_per_mol": 13906, "highest_polar_longitudinal_frequency_cm-1": 745, "lines": [{"frequency_cm-1": -32, "symmetry": "Eu (⊥ c)", "relative_intensity": 50, "raman_active": false, "kinetic_energy": "Sr 56%, O 41%"}, {"frequency_cm-1": 46, "symmetry": "Eu (⊥ c)", "relative_intensity": 12, "raman_active": false, "kinetic_energy": "Sr 68%, O 30%"}, {"frequency_cm-1": 50, "symmetry": "Eg", "relative_intensity": null, "raman_active": true, "kinetic_energy": "Sr 77%"}, {"frequency_cm-1": 97, "symmetry": "Eg", "relative_intensity": null, "raman_active": true, "kinetic_energy": "O 59%, Zr 33%"}, {"frequency_cm-1": 119, "symmetry": "A2u (∥ c)", "relative_intensity": 12, "raman_active": false, "kinetic_energy": "Sr 66%, O 22%"}, {"frequency_cm-1": 136, "symmetry": "Eu (⊥ c)", "relative_intensity": 3, "raman_active": false, "kinetic_energy": "O 82%"}, {"frequency_cm-1": 170, "symmetry": "A2u (∥ c)", "relative_intensity": 7, "raman_active": false, "kinetic_energy": "Sr 80%, O 16%"}, {"frequency_cm-1": 184, "symmetry": "Eg", "relative_intensity": null, "raman_active": true, "kinetic_energy": "O 77%, Zr 21%"}, {"frequency_cm-1": 185, "symmetry": "A1g", "relative_intensity": null, "raman_active": true, "kinetic_energy": "Sr 73%"}, {"frequency_cm-1": 189, "symmetry": "A1g", "relative_intensity": null, "raman_active": true, "kinetic_energy": "Zr 54%, Sr 25%, O 21%"}, {"frequency_cm-1": 189, "symmetry": "B2u", "relative_intensity": null, "raman_active": false, "kinetic_energy": "O 100%"}, {"frequency_cm-1": 202, "symmetry": "Eu (⊥ c)", "relative_intensity": 34, "raman_active": false, "kinetic_energy": "O 58%, Zr 35%"}, {"frequency_cm-1": 205, "symmetry": "B1g", "relative_intensity": null, "raman_active": true, "kinetic_energy": "O 100%"}, {"frequency_cm-1": 218, "symmetry": "Eg", "relative_intensity": null, "raman_active": true, "kinetic_energy": "O 57%, Zr 30%"}, {"frequency_cm-1": 225, "symmetry": "Eu (⊥ c)", "relative_intensity": 29, "raman_active": false, "kinetic_energy": "O 72%, Zr 21%"}, {"frequency_cm-1": 277, "symmetry": "A2u (∥ c)", "relative_intensity": 46, "raman_active": false, "kinetic_energy": "Zr 50%, O 47%"}, {"frequency_cm-1": 407, "symmetry": "A1g", "relative_intensity": null, "raman_active": true, "kinetic_energy": "O 74%, Zr 25%"}, {"frequency_cm-1": 506, "symmetry": "A2u (∥ c)", "relative_intensity": 46, "raman_active": false, "kinetic_energy": "O 97%", "motion": "stretches Zr–O"}, {"frequency_cm-1": 573, "symmetry": "Eg", "relative_intensity": null, "raman_active": true, "kinetic_energy": "O 96%", "motion": "stretches Zr–O"}, {"frequency_cm-1": 577, "symmetry": "Eu (⊥ c)", "relative_intensity": 100, "raman_active": false, "kinetic_energy": "O 96%", "motion": "stretches Zr–O"}, {"frequency_cm-1": 613, "symmetry": "A1g", "relative_intensity": null, "raman_active": true, "kinetic_energy": "O 90%", "motion": "stretches Zr–O"}, {"frequency_cm-1": 724, "symmetry": "A2u (∥ c)", "relative_intensity": 2, "raman_active": false, "kinetic_energy": "O 98%", "motion": "stretches Zr–O"}]}}, "structure": {"cell": {"a": 4.138, "c": 20.958}, "sites": [["Sr", "2a", 0, 0, 0], ["Sr", "4e", 0, 0, 0.1863], ["Zr", "4e", 0, 0, 0.3999], ["O", "2b", 0, 0, 0.5], ["O", "4e", 0, 0, 0.3007], ["O", "8g", 0, 0.5, 0.0982]], "relaxed_in": "r²SCAN", "starting_structure": "a calculated one from the Materials Project"}, "ground_state": {"method": "r²SCAN", "program": "dft", "energy_above_hull_meV_per_atom": 37, "magnetic_order": "none"}, "notes_on_the_results": {"notes": ["No line or strength counts as a value, since the structure is unstable.", "The Born charges, as means over directions and each element's atoms, are 2.48 for Sr, 5.70 for Zr and −2.69 for O. A line's dipole needn't follow from the mean Born charges, since their principal values run from −4.68 to −1.72 for O.", "An imaginary frequency means that in r²SCAN the crystal would distort along that vibration. Moving the atoms along the vibration at 32i cm⁻¹ would lower the space group to Imm2 or Fmm2, or further, depending on how its components are combined.", "The remaining notes are on the crystal's structure and ground state.", "Another structure of this formula, one built by analogy in space group Ccce, lies 21 meV per atom below the crystal."]}, "run_times": {"this_property": ["r²SCAN DFPT Γ-point phonons, permittivity and Born charges with their ground state (12 atoms, 64 k-points, further k-points of its own for the field's response): 23 s on 16 vCPUs (AMD EPYC)."]}}